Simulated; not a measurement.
{"formula": "LiBaCrF6", "space_group": "P2_1/c", "property": "Bader charges", "method": {"name": "r²SCAN+U (U = 1 eV on Cr), with Bader's analysis of the density", "program": "our DFT code", "known_error": "In our tests on over 100 crystals, our DFT code's and VASP's mean charges of an element differed by 0.01 e in the median, and by about 0.3 e at most, in perchlorates, where our DFT code's match a calculation with all the electrons."}, "notes": ["A Bader charge is not an oxidation state: in a salt it's usually smaller, and in an alloy it also counts how the atoms share the space.", "Our own script averages the atoms' charges, and gives any maximum of the density on a bond between two like atoms of a non-metal or metalloid to those atoms.", "The remaining notes are on the crystal's structure and ground state.", "In our tests on five chlorides and bromides, the gap in r²SCAN with a U was up to 1.5 eV too narrow. We have tested no fluoride, whose gap may be several eV too narrow.", "r²SCAN+U can choose the wrong magnetic order, or give one to a crystal that really has none."], "caution": "The crystal's structure or ground state is in some doubt; see the notes after the results.", "structure": {"cell": {"a": 5.379, "b": 10.381, "c": 8.618, "beta": 91.04}, "sites": [["Li", "4e", 0.2403, 0.0899, 0.1791], ["Ba", "4e", 0.3021, 0.6862, 0.0029], ["Cr", "4e", 0.2393, 0.0876, 0.7685], ["F", "4e", 0.077, 0.6598, 0.6941], ["F", "4e", 0.1032, 0.5826, 0.2922], ["F", "4e", 0.1649, 0.0921, 0.5504], ["F", "4e", 0.3398, 0.104, 0.979], ["F", "4e", 0.3971, 0.2476, 0.242], ["F", "4e", 0.4605, 0.5053, 0.7989]], "relaxed_in": "r²SCAN+U (U = 1 eV on Cr)", "starting_structure": "a calculated one from the Materials Project"}, "values": {"mean_charges_e": {"Li": 0.91, "Ba": 1.77, "Cr": 2.05, "F": -0.79}, "mean_basin_volumes_Å3": {"Li": 3.0, "Ba": 23.5, "Cr": 7.4, "F": 14.4}}, "ground_state": {"method": "r²SCAN+U", "program": "our DFT code", "energy_above_hull_meV_per_atom": 3, "magnetic_order": "ferromagnetic", "kind_of_order_is_decided_in_this_method": false}, "notes_on_the_results": {"notes": ["The remaining notes are on the crystal's structure and ground state.", "The magnetic order is undecided, since the lowest states are too close to rank with confidence.", "The gap depends on the order: in r²SCAN+U and on the same k-points, another state, with opposed spins and no net moment, has a gap that is 0.10 eV wider."]}, "run_times": {"this_property": ["Our DFT code, r²SCAN+U single point with Bader charges (36 atoms, 84 k-points, spin-polarised): 58 s on 16 vCPUs (AMD EPYC)."]}}